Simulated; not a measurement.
{"formula": "MnTe", "space_group": "P2_1/m", "property": "refractive index and optical absorption", "method": {"name": "r²SCAN+rVV10 by independent particles, moved to HSE06's gap, without excitons, local fields, phonons or spin–orbit coupling", "program": "dft", "known_error": "We have no test on magnets, and in our tests on 54 other crystals with direct gaps over 1.2 eV, it missed the refractive index measured below the gap by 3% on average."}, "notes": ["In a magnet one shift for all transitions is crude, and those within an ion's own shell, which colour many such crystals, are missing. Local fields would lower the index and the absorption most for light polarised perpendicular to its layers. In our tests on four layered semiconductors, that index less the one within the layers was 0.2 to 0.6 too high, so a large birefringence may be half the real one, and a small one many times too small or of the wrong sign. If p, d or f levels of Te form a band edge, spin–orbit coupling mixes them, which can brighten a weak or forbidden transition, though not one that parity forbids, and can shrink the spread between polarisations.", "The onsets share the error of HSE06's gap. In our tests on eight chalcogenides of divalent manganese, HSE06 missed the measured gap by 0.3 eV on average, and was about 1 eV too narrow in the one oxide.", "Coordinates of k are in the reciprocal axes of the conventional cell.", "The remaining notes are on the crystal's structure and ground state.", "Without a U, the gap in r²SCAN+rVV10 of a compound with moments on an open d shell can be several times too narrow.", "r²SCAN+rVV10 can choose the wrong magnetic order, or give one to a crystal that really has none."], "caution": "Some of these results are doubtful; see the notes after them.", "values": {"refractive_index_at_long_wavelengths": 2.89, "electronic_permittivity": 8.36, "refractive_index_at_589_nm": 3.47, "refractive_index_at_589_nm_by_polarisation": {"at 31° from a": 3.2, "along b": 3.51, "at 41° from c": 3.7}, "birefringence_at_long_wavelengths": 0.232, "birefringence_at_589_nm": 0.501, "abbe_number": null, "onset_of_direct_absorption_at_1_per_μm_eV": 1.88, "onset_above_band_gap_eV": 0.56, "onset_of_direct_absorption_at_10_per_μm_eV": 2.29, "direct_absorption_at_589_nm_per_μm": 4.5, "efficiency_of_an_ideal_solar_cell_0.5_μm_thick_by_direct_absorption_percent": 19.8}, "measured": ["Measured on MnTe (hexagonal, P63/mmc): electronic permittivity 11.5 (single crystal, 300 K, unpolarised light, Kramers-Kronig of IR reflectance).", "Measured on MnTe (P63/mmc): refractive index 3.26 (at 589 nm).", "Measured on MnTe (P63/mmc): refractive index 3.24 (in the basal plane, measured between 8 and 14 um, light propagating along c)."], "structure": {"cell": {"a": 7.57, "b": 4.152, "c": 10.731, "beta": 100.41}, "sites": [["Mn", "2e", 0.0574, 0.25, 0.4139], ["Mn", "2e", 0.1959, 0.25, 0.7266], ["Mn", "2e", 0.6091, 0.25, 0.0822], ["Te", "2e", 0.5564, 0.25, 0.8256], ["Te", "2e", 0.7346, 0.25, 0.4822], ["Te", "2e", 0.968, 0.25, 0.1617]], "relaxed_in": "r²SCAN+rVV10", "starting_structure": "a calculated one from the Alexandria database"}, "ground_state": {"method": "r²SCAN+rVV10", "program": "dft", "energy_above_hull_meV_per_atom": 62, "magnetic_order": "antiferromagnetic"}, "notes_on_the_results": {"notes": ["Every transition is moved up by 0.64 eV, which makes the least direct gap 1.47 eV, as in HSE06. The band gap in HSE06 is 1.32 eV, and without phonons nothing is absorbed between the two.", "The transition across r²SCAN+rVV10's least direct gap, at the zone-boundary point k = (0, 0, 0.5), is weak: its Kane energy 2|p|²/m is 0.07 eV, as a mean over polarisations. The first transition at that point whose mean Kane energy is 1 eV or more lies 1.73 eV higher.", "Direct absorption that is under 1 per μm, but can still matter in a thick piece, begins at the least direct gap of 1.47 eV.", "Some polarisation reaches 1 per μm at 1.51 eV, and at 2.18 eV all of them do, a spread of 0.67 eV. The first polarisation lies along b and the last at 23° from a, 90° apart. In between, the strongest absorption falls back to 0.32 per μm, at 1.77 eV.", "Up to 8 eV, the mean ε₂, smoothed by 0.1 eV, has peaks of 9.4 at 3.2 eV and 8.5 at 6.7 eV.", "Light of 589 nm lies above the direct gap, so the index there is the real part of a complex one, which we haven't tested and which can change fast with the wavelength. The mean index rises by 0.3797 from 656 to 486 nm, for an Abbe number of 6.5, which doesn't count, since the crystal absorbs at or near those wavelengths.", "Sunlight (AM1.5G) offers 35.5 mA/cm² above the band gap of 1.32 eV, of which a film 500 nm thick on a mirror, with no reflection at its front, absorbs 21.3 by direct transitions. With only the radiative loss of a perfect absorber with that gap, a film's efficiency would be 19.8%.", "The remaining notes are on the crystal's structure and ground state.", "The crystal lies 62 meV per atom above another structure of this formula, one from our own calculations in space group P4/nmm.", "Another structure of this formula, a measured one (COD 1537607) in space group P6_3/mmc, lies 50 meV per atom below the crystal."]}, "run_times": {"this_property": ["HSE06 single point with band energies (12 atoms, 30 k-points, bands at 7 k-points, spin-polarised): 2.2 min on 16 vCPUs (Intel Xeon).", "r²SCAN+rVV10 single point with independent-particle optics (12 atoms, 120 k-points, 60-point k-mesh for the optics, 183 bands, k·p interpolation between the k-points, spin-polarised): 70 s on 16 vCPUs (Intel Xeon).", "r²SCAN+rVV10 single point with independent-particle optics (12 atoms, 120 k-points, 1 k-point for the optics, 49 empty bands, spin-polarised): 2.0 min on 16 vCPUs (Intel Xeon).", "Together these used 87 vCPU-minutes."]}}